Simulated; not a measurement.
{"property": "core-level binding energies and their shifts (XPS)", "surface": "bare monoclinic HfO₂(001)", "species": "SiH3(NiPr2) ((diisopropylamino)silane), after a reaction on the surface. It is split into C6H16NSi (bonded to the surface's Hf and O) and H (bonded to the surface's Hf). Within the adsorbate 1 Si–H bond opened. Within the slab 1 Hf–O bond opened and 1 Hf–O bond formed.", "structure_from": "r²SCAN+rVV10 in our DFT code relaxed it, after a search with a learned potential. That search was for the whole adsorbate and met this product on the way, so other products may lie lower, and the barrier to it wasn't calculated. In that functional it lies at -2.68 eV from the clean slab and the free adsorbate.", "series": ["Core levels of the products of the adsorption of the monoaminosilanes on bare monoclinic HfO₂(001), changing the amino group", "Core levels of the products of the adsorption of SiH3(NiPr2) on monoclinic HfO₂(001), changing how the surface is ended"], "slab": "The slab was cut from the bulk crystal, with 4 trilayers, of which the lowest is held. Its back is bare and relaxed. Here its cell has 64 O, 32 Hf, Si, 17 H, 6 C and N in all, on 1.06 nm², which makes 0.95 of the added species per nm². The clean face is metastable, as a rearranged form of a slab of 96 atoms lies about 0.4 eV lower in r²SCAN+rVV10.", "definition": "A binding energy is the energy that takes one electron out of that atom's core shell, with the other electrons relaxed and the nuclei held, as in the main line of an X-ray photoelectron spectrum (XPS). It counts from the clean face's vacuum level, with the substrate's own lines held where they are on the clean face, as spectra are aligned in practice. A measured spectrum counts from the sample's Fermi level, and so lies several eV lower, so it's the distances between the lines here, the substrate's included, that compare with one. A shift is this line less the other, so that a positive one is a higher binding energy. Its initial-state part is the change in the depth of the shell's Kohn–Sham level without a hole, and its final-state part is the rest, which is negative where the hole is better screened. Satellites, multiplets and vibrations are left out.", "method": "Plane-wave PAW DFT in VASP 6.6.1, in r²SCAN, HSE06 and PBEsol, all on that one structure, with a cutoff of 450 eV, real-space projectors, Gaussian smearing of 0.05 eV, the Γ point, and the Coulomb kernel cut off across the vacuum. The PAW files are O, Hf_sv_GW, Si_GW, H, C and N_GW. Each energy is the difference of two self-consistent total energies, with and without the hole (ΔSCF). The hole is spherical and has no spin, and the rest of the core is frozen. The runs have no spin. The electron leaves the slab. Our own classical correction turns the thin slab, with a hole in every cell, into a thick solid with one hole. It treats the hole as a charge in a layered dielectric (after Komsa and Pasquarello, Phys. Rev. Lett. 110, 095505, 2013), whose permittivity is the slab's own answer to a field in r²SCAN. With a hole the bands' fillings are held, with few or no empty bands, so VASP's warnings of too few bands and of their order are expected. The energy is minimised until a step gains under 3 meV, or for at most 16 steps (twice, if those still gain over 30), in PBEsol from the ground state's orbitals, and then in each other functional from the last one's. That aims at the state which grows out of the ground state, though where the hole pulls an empty level down, electrons can drift into it. Charges are Bader's, from critic2, and count the hole's own. They're only a rough guide to a shift, since a hole makes its atom's basin swell, and the border between two atoms of one element moves easily. So a species' gain of Bader electrons overstates what the hole draws from the slab, most of all where its atom is bonded to the surface. A bond here is a distance within about 0.4 Å of the sum of two covalent radii. For H that is 0.3 Å, so a line's fragment may be named without an H that bridges to the surface.", "scale": "The calculation gives only differences, so each functional is made to match one measured line of each element, which no shift depends on: Si 2p3/2 at 107.1 eV in SiH4 gas (our estimate from the 107.3 eV that Ozaki et al., 2016 give for Si 2p, which we take for the doublet's centre); N 1s at 405.52 eV in NH3 gas (as given by Jana and Herbert, 2023); C 1s at 290.84 eV in CH4 gas (as given by Wang and Chong, 2025); O 1s at 539.9 eV in H2O gas (as given by Ozaki et al., 2016); Hf 4f7/2 at 14.2 eV from the Fermi level in hafnium (as given by the X-Ray Data Booklet), with HSE06 made to match r²SCAN on HfCl4 gas instead. ", "known_errors": "Our lab check was on OH, water and small molecules on oxides, half of them on TiO₂. r²SCAN missed 14 measured shifts between two lines of one element in one sample by 0.30 eV on average, or 11% of their mean size (HSE06 by 0.31 eV and PBEsol by 0.29 eV), and by 1.1 at most, and had the right sign in 14 of the 14 of 0.2 eV or more. It missed 4 distances between lines of unlike elements by 0.34 eV on average, or 0.16% (HSE06 by 0.26 eV and PBEsol by 0.53 eV), and by 0.5 at most. That met our own marks. It had no case like this one, with such a species on this sort of substrate, so these values' errors may be larger. A transition metal's own line in a compound is less sure: r²SCAN missed 6 measured shifts of Ti, Cr, Fe and Co between gases by 0.45 eV on average, or 18% (HSE06 by 0.30 eV). The scale of Hf is set in a metallic crystal, and carries over to other materials less well. On such scales r²SCAN's binding energies of gases were off from measurements by -0.1 to +0.1 eV for Sn, -1.2 to -0.3 eV for Ti, -1.1 to -0.3 eV for Cr, +0.3 to +0.4 eV for Fe and +0.2 to +0.9 eV for Co (at most 0.3%), and no other element was tested. A distance between such a line and another element's has that error too, and shifts between like compounds should be surer. On the molecules by which we chose the PAW files, r²SCAN's shifts differed on average from those of all-electron PySCF, whose whole core relaxes, by 0.18 eV for Si (7%; 6 molecules; 0.11 eV in the final-state part alone), 0.04 eV for N (1%; 8 molecules; 0.02 eV in the final-state part alone), 0.05 eV for C (1%; 10 molecules; 0.03 eV in the final-state part alone), 0.03 eV for O (2%; 8 molecules; 0.05 eV in the final-state part alone) and 0.04 eV for Hf (2%; 3 molecules; 0.25 eV in the final-state part alone). In tests on a few insulators and semiconductors, a line moved by 0.03 eV on average and 0.16 at most with the holes twice as far apart, at the same coverage (21 holes, in PBEsol); by 0.03 eV on average and 0.10 at most with a thicker slab (9 holes, in PBEsol); by 0.01 eV on average and 0.08 at most with a finer k-mesh (15 holes, in PBEsol); by 0.03 eV on average and 0.13 at most with a cutoff of 600 eV and exact projectors (9 holes, in r²SCAN). Between our thin slabs of one compound, the distance of the substrate's own lines from each other varies by up to about 0.4 eV (0.7 in SrTiO₃). No shift of a surface species from a free molecule was checked against measurements, and such a one also has the error of the face's vacuum level. The lines are for this coverage, and include the field of the species in the other cells. In three PBEsol tests outside metals, a quarter of the coverage moved a line by 0.14 to 0.37 eV, or 14 to 27% of the species' change to the vacuum level. A line also depends on its structure: bonds 0.02 Å shorter moved one molecule's Hf 4f by 0.22 eV.", "substrate": {"about": "Its own lines are of a hole on one atom near the clean slab's middle, which is only 5 Å under its outermost atoms, moved by their initial-state shifts to the mean of that element's atoms there.", "binding_energy_eV": {"Hf 4f7/2": {"r²SCAN": 22.11, "HSE06": 22.1, "PBEsol": 21.76}, "O 1s": {"r²SCAN": 536.05, "HSE06": 536.04, "PBEsol": 536.18}}, "standard_deviation_of_those_atoms'_levels_in_r²SCAN_eV": {"Hf": 0.02, "O": 0.19}, "electronic_permittivity_in_the_slab's_middle_in_r²SCAN": 4.2, "change_of_the_vacuum_level_from_the_clean_face's_in_r²SCAN_eV": -0.74}, "lines": [{"line": "Si 2p3/2", "atom": "Si1", "which_is": "Si in C6H16NSi, bonded to 2 H and N, and to O of the surface", "atoms_like_it_with_itself": 1, "bond_lengths_ang": {"H": [1.48, 1.52], "N": [1.68], "surface O": [1.65]}, "height_over_the_clean_face's_outermost_heavy_atom_ang": 1.2, "binding_energy_eV": {"r²SCAN": 107.17, "HSE06": 107.26, "PBEsol": 107.02}, "shifts": [{"from": "free SiH3(NiPr2)'s Si bonded to 3 H and N", "eV": {"r²SCAN": 0.76, "HSE06": 0.82, "PBEsol": 0.64}, "initial-state_part_in_r²SCAN_eV": 2.06, "final-state_part_in_r²SCAN_eV": -1.3}], "in_r²SCAN": {"bader_charge_without_and_with_the_hole_e": [2.91, 2.51], "species'_gain_of_bader_electrons_with_the_hole": 0.29, "correction_for_the_hole's_images_already_included_eV": 3.42}}, {"line": "N 1s", "atom": "N2", "which_is": "N in C6H16NSi, bonded to 2 C and Si", "atoms_like_it_with_itself": 1, "bond_lengths_ang": {"C": [1.48, 1.48], "Si": [1.68]}, "height_over_the_clean_face's_outermost_heavy_atom_ang": 2.7, "binding_energy_eV": {"r²SCAN": 403.78, "HSE06": 403.86, "PBEsol": 403.93}, "shifts": [{"from": "free SiH3(NiPr2)'s N bonded to 2 C and Si", "eV": {"r²SCAN": 0.15, "HSE06": 0.2, "PBEsol": 0.12}, "initial-state_part_in_r²SCAN_eV": 1.21, "final-state_part_in_r²SCAN_eV": -1.06}], "in_r²SCAN": {"bader_charge_without_and_with_the_hole_e": [-1.56, -1.34], "species'_gain_of_bader_electrons_with_the_hole": 0.13, "correction_for_the_hole's_images_already_included_eV": 3.62}}, {"line": "C 1s", "atom": "C3", "which_is": "C in C6H16NSi, bonded to H, N and 2 C", "atoms_like_it_with_itself": 2, "bond_lengths_ang": {"H": [1.09], "N": [1.48], "C": [1.53, 1.53]}, "height_over_the_clean_face's_outermost_heavy_atom_ang": 3.0, "binding_energy_eV": {"r²SCAN": 291.25, "HSE06": 291.32, "PBEsol": 291.29}, "shifts": [{"from": "free SiH3(NiPr2)'s C bonded to H, N and 2 C", "eV": {"r²SCAN": -0.11, "HSE06": -0.08, "PBEsol": -0.14}, "initial-state_part_in_r²SCAN_eV": 0.79, "final-state_part_in_r²SCAN_eV": -0.9}], "in_r²SCAN": {"bader_charge_without_and_with_the_hole_e": [0.45, -0.72], "species'_gain_of_bader_electrons_with_the_hole": 0.1, "range_of_the_like_atoms'_initial-state_shifts_from_this_one_eV": [0.0, 0.06], "correction_for_the_hole's_images_already_included_eV": 3.68}}, {"line": "C 1s", "atom": "C4", "which_is": "C in C6H16NSi, bonded to 3 H and C", "atoms_like_it_with_itself": 4, "bond_lengths_ang": {"H": [1.09, 1.09, 1.09], "C": [1.53]}, "height_over_the_clean_face's_outermost_heavy_atom_ang": 4.2, "binding_energy_eV": {"r²SCAN": 290.27, "HSE06": 290.29, "PBEsol": 290.28}, "shifts": [{"from": "free SiH3(NiPr2)'s C bonded to 3 H and C", "eV": {"r²SCAN": -0.03, "HSE06": -0.02, "PBEsol": -0.06}, "initial-state_part_in_r²SCAN_eV": 0.71, "final-state_part_in_r²SCAN_eV": -0.74}], "in_r²SCAN": {"bader_charge_without_and_with_the_hole_e": [-0.01, -1.11], "species'_gain_of_bader_electrons_with_the_hole": 0.09, "range_of_the_like_atoms'_initial-state_shifts_from_this_one_eV": [-0.19, 0.02], "correction_for_the_hole's_images_already_included_eV": 3.83}}, {"line": "O 1s", "atom": "O5", "which_is": "surface O bonded to 2 Hf, and to Si of the species", "atoms_like_it_with_itself": 1, "bond_lengths_ang": {"Hf": [2.09, 2.27], "species Si": [1.65]}, "height_over_the_clean_face's_outermost_heavy_atom_ang": 0.0, "binding_energy_eV": {"r²SCAN": 537.14, "HSE06": 537.13, "PBEsol": 537.16}, "shifts": [{"from": "the substrate's own line", "eV": {"r²SCAN": 1.09, "HSE06": 1.09, "PBEsol": 0.97}, "initial-state_part_in_r²SCAN_eV": 0.58, "final-state_part_in_r²SCAN_eV": 0.51}], "in_r²SCAN": {"bader_charge_without_and_with_the_hole_e": [-1.51, -0.9], "correction_for_the_hole's_images_already_included_eV": 3.26}}, {"line": "Hf 4f7/2", "atom": "Hf6", "which_is": "surface Hf bonded to 4 O and 2 H", "atoms_like_it_with_itself": 1, "bond_lengths_ang": {"O": [1.91, 2.0, 2.11, 2.11], "H": [1.98, 2.21]}, "height_over_the_clean_face's_outermost_heavy_atom_ang": -0.9, "binding_energy_eV": {"r²SCAN": 21.97, "HSE06": 21.98, "PBEsol": 21.63}, "shifts": [{"from": "the substrate's own line", "eV": {"r²SCAN": -0.15, "HSE06": -0.13, "PBEsol": -0.13}, "initial-state_part_in_r²SCAN_eV": -0.21, "final-state_part_in_r²SCAN_eV": 0.06}], "in_r²SCAN": {"bader_charge_without_and_with_the_hole_e": [2.46, 2.54], "correction_for_the_hole's_images_already_included_eV": 3.11}}, {"line": "Hf 4f7/2", "atom": "Hf7", "which_is": "surface Hf bonded to 6 O", "atoms_like_it_with_itself": 1, "bond_lengths_ang": {"O": [2.04, 2.04, 2.04, 2.12, 2.23, 2.27]}, "height_over_the_clean_face's_outermost_heavy_atom_ang": -0.9, "binding_energy_eV": {"r²SCAN": 22.06, "HSE06": 22.06, "PBEsol": 21.71}, "shifts": [{"from": "the substrate's own line", "eV": {"r²SCAN": -0.06, "HSE06": -0.04, "PBEsol": -0.04}, "initial-state_part_in_r²SCAN_eV": -0.17, "final-state_part_in_r²SCAN_eV": 0.11}], "in_r²SCAN": {"bader_charge_without_and_with_the_hole_e": [2.63, 2.77], "correction_for_the_hole's_images_already_included_eV": 3.1}}, {"line": "Hf 4f7/2", "atom": "Hf8", "which_is": "surface Hf bonded to 6 O and H", "atoms_like_it_with_itself": 1, "bond_lengths_ang": {"O": [2.01, 2.07, 2.09, 2.16, 2.21, 2.66], "H": [2.13]}, "height_over_the_clean_face's_outermost_heavy_atom_ang": -1.0, "binding_energy_eV": {"r²SCAN": 21.88, "HSE06": 21.87, "PBEsol": 21.53}, "shifts": [{"from": "the substrate's own line", "eV": {"r²SCAN": -0.24, "HSE06": -0.23, "PBEsol": -0.23}, "initial-state_part_in_r²SCAN_eV": -0.29, "final-state_part_in_r²SCAN_eV": 0.05}], "in_r²SCAN": {"bader_charge_without_and_with_the_hole_e": [2.58, 2.69], "correction_for_the_hole's_images_already_included_eV": 3.08}}], "agreement_of_the_functionals": {"shifts_whose_sign_they_agree_on": 5, "shifts_whose_sign_they_disagree_on": 0, "other_shifts_within_0.1_eV_of_zero_in_one_or_more": 3, "their_mean_span": "0.06 eV, or 20% of the shifts' mean size"}, "clean_face's_top_atoms'_binding_energies_in_r²SCAN_eV": ["O bonded to 2 Hf, 0.3 Å deep: 535.15", "Hf bonded to 5 O, 0.9 Å deep: 22.14", "Hf bonded to 6 O, 1.1 Å deep: 21.97", "O bonded to 3 Hf, 1.7 Å deep: 536.33", "O bonded to 4 Hf, 2.0 Å deep: 536.36", "O bonded to 4 Hf, 2.6 Å deep: 536.13"], "structure": {"about": "In Å, with z along the outward normal. The atoms with lines are numbered, and the rest of the species and the slab's nearest atoms follow.", "cell_ang": [[10.179, 0.0, 0.0], [0.0, 10.368, 0.0], [0.0, 0.0, 26.0]], "atoms": ["Si1 0.00 0.00 0.00", "N2 0.58 0.64 1.44", "C3 0.48 2.07 1.77", "C4 -0.44 2.31 2.96", "O5 1.04 -0.28 -1.25", "Hf6 -2.55 1.18 -2.10", "Hf7 -7.44 0.95 -2.12", "Hf8 -4.48 -1.49 -2.28", "H -1.03 1.00 -0.51", "H -0.69 -1.30 0.16", "C 1.84 2.72 1.98", "C 1.21 -0.26 2.45", "C 0.18 -1.12 3.17", "C 2.30 -1.11 1.81", "H 2.34 2.35 2.88", "H 2.48 2.56 1.12", "H 1.72 3.80 2.11", "H 0.03 2.55 0.89", "H -0.04 1.87 3.87", "H -1.43 1.88 2.78", "H -0.56 3.38 3.14", "H 1.68 0.40 3.18", "H -0.28 -1.84 2.49", "H -0.61 -0.51 3.61", "H 0.66 -1.69 3.97", "H 3.05 -0.49 1.32", "H 2.80 -1.72 2.57", "H 1.89 -1.80 1.07", "O -3.61 2.47 -1.17", "H -3.24 -0.32 -1.01", "O -1.02 2.26 -2.81", "O -5.87 -0.23 -1.57", "O -6.14 2.32 -2.87", "O -8.55 2.42 -1.24", "O -3.48 -2.99 -1.26", "O -5.92 -2.86 -2.92", "Hf 0.92 -1.93 -2.52", "O -3.43 2.06 -3.81", "O -2.94 -0.45 -3.39", "O -7.91 -0.60 -3.49", "O -5.23 -0.84 -4.25", "O -8.46 1.94 -3.84", "O -3.18 -3.19 -3.87", "O 1.82 -3.21 -1.28", "O -0.17 -0.82 -4.13", "Hf -4.68 3.62 -2.39", "O -0.88 -2.76 -2.75", "Hf -1.82 3.09 -4.70", "Hf -6.95 3.08 -4.70", "Hf -4.06 0.52 -5.12", "Hf -6.78 -2.01 -4.77", "Hf -9.73 3.58 -2.35"]}, "run_times": ["the ground state of a slab in VASP, in PBEsol and then r²SCAN and then HSE06, with its answer to a field (121 atoms): 1,790 s on 16 vCPUs (Intel Xeon).", "a core hole of a slab in VASP, in PBEsol and then r²SCAN and then HSE06, 8 runs (121 atoms): 1,457 to 2,037 s each on 16 vCPUs (AMD EPYC, Intel Xeon)."]}